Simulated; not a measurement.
{"formula": "KBaMnO4", "space_group": "Pnma", "property": "dielectric response", "method": {"name": "r²SCAN+U (U = 1.7 eV on Mn) finite displacements for the vibrations and the Born charges, by forces and Berry phases, and HSE06 perturbation theory for the electronic permittivity, at 0 K, in its magnetic order", "program": "dft", "known_error": "In our tests of this method on magnetic insulators in which HSE06 gave a value, most of them with a U, the electronic permittivity was typically 5% from the measured one (12 crystals, whose mean errors reached 10%), and the static one typically 7% (15, many measured at room temperature, whose mean errors reached 21%)."}, "notes": ["Perturbation theory here doesn't take r²SCAN with spin, so the electronic permittivity is HSE06's, on the same structure.", "The indices and the reflectance, at normal incidence, hold well below the gap and above the vibrations, and the polarisability is by Clausius and Mossotti's relation. A single permittivity is a mean over directions, and the single index and the reflectance follow from the mean electronic permittivity. The principal indices are listed lowest first, and the birefringence is their spread.", "Tensors have x along a and y in the plane of a and b, and a Born tensor is that of the atom at its site's listed position, with a row for each direction of the field. An element's sites are numbered in the structure's order.", "The listed frequencies are harmonic, at Γ and transverse, with each degenerate set given once. Stability away from Γ wasn't calculated.", "The remaining notes are on the crystal's structure and ground state.", "In our tests on oxides, the gap in r²SCAN with a U missed measured ones by 0.5 eV on average, and was about as often too wide as too narrow.", "r²SCAN+U can choose the wrong magnetic order, or give one to a crystal that really has none."], "caution": "The crystal's structure or ground state is in some doubt; see the notes after the results.", "values": {"static_permittivity": 12.6, "electronic_permittivity": 3.3, "ionic_permittivity": 9.35, "refractive_index": 1.82, "principal_refractive_indices": [1.787, 1.82, 1.839], "birefringence": 0.052, "reflectance_below_the_gap": 0.084, "electronic_polarisability_Å3_per_formula_unit": 12.0, "static_permittivity_tensor": [[9.04, 0, 0], [0, 17.0, 0], [0, 0, 11.8]], "electronic_permittivity_tensor": [[3.19, 0, 0], [0, 3.38, 0], [0, 0, 3.31]], "born_charges_e": [{"site": "K", "mean": 1.21, "tensor": [[1.35, 0, -0.06], [0, 1.18, 0], [0.02, 0, 1.1]]}, {"site": "Ba", "mean": 2.95, "tensor": [[2.76, 0, 0.04], [0, 2.94, 0], [-0.08, 0, 3.13]]}, {"site": "Mn", "mean": 3.22, "tensor": [[2.97, 0, -0.06], [0, 3.53, 0], [-0.09, 0, 3.16]]}, {"site": "O1", "mean": -1.71, "tensor": [[-2.64, 0, 0.15], [0, -1.2, 0], [0.11, 0, -1.28]]}, {"site": "O2", "mean": -1.86, "tensor": [[-1.5, 0, -0.55], [0, -1.07, 0], [-0.45, 0, -3.0]]}, {"site": "O3", "mean": -1.91, "tensor": [[-1.47, -0.39, -0.41], [-0.5, -2.69, -0.97], [-0.32, -0.93, -1.56]]}], "infrared_active_frequencies_cm-1": [70, 73, 86, 102, 107, 108, 121, 130, 132, 148, 150, 152, 155, 169, 173, 181, 303, 315, 319, 328, 335, 337, 351, 366, 770, 776, 779, 801, 818, 826, 858], "permittivity_that_each_adds": [2.57, 0.41, 0.14, 0.02, 0.13, 0.13, 0.06, 0.87, 1.14, 0.45, 1.16, 0.64, 0.21, 0.16, 0.0, 0.2, 0.0, 0.02, 0.02, 0.07, 0.08, 0.04, 0.1, 0.04, 0.19, 0.18, 0.27, 0.03, 0.0, 0.01, 0.0], "other_optical_frequencies_cm-1": [37, 53, 55, 57, 78, 79, 80, 81, 94, 96, 107, 109, 114, 115, 121, 122, 131, 131, 135, 140, 147, 157, 158, 159, 159, 161, 165, 168, 179, 298, 310, 311, 320, 326, 326, 339, 341, 342, 343, 363, 372, 761, 777, 780, 781, 782, 791, 809, 829, 837], "highest_polar_longitudinal_frequency_cm-1": 874}, "structure": {"cell": {"a": 7.779, "b": 5.802, "c": 10.285}, "sites": [["K", "4c", 0.1584, 0.25, 0.0807], ["Ba", "4c", 0.4906, 0.25, 0.8072], ["Mn", "4c", 0.2327, 0.25, 0.4184], ["O", "4c", 0.0156, 0.25, 0.4189], ["O", "4c", 0.3047, 0.25, 0.5743], ["O", "8d", 0.197, 0.51, 0.8428]], "relaxed_in": "r²SCAN+U (U = 1.7 eV on Mn)", "starting_structure": "a calculated one from the Materials Project"}, "ground_state": {"method": "r²SCAN+U", "program": "dft", "energy_above_hull_meV_per_atom": 0, "magnetic_order": "ferromagnetic", "kind_of_order_is_decided_in_this_method": false}, "notes_on_the_results": {"notes": ["Of the 9.35 that the ions add to the mean permittivity, 2.57 comes from the vibration at 70 cm⁻¹ (kinetic energy 77% O and 17% Ba), 1.16 from that at 150 cm⁻¹ (35% O, 28% Mn, 21% Ba and 15% K) and 1.14 from that at 132 cm⁻¹ (43% K, 32% O, 15% Mn and 10% Ba). The polar vibrations' mean frequency, weighted by what each adds and taken over inverse squares, is 103 cm⁻¹.", "The lowest optical vibration's kinetic energy is 46% O and 38% Ba, and the highest one's 78% O and 22% Mn.", "The structure's symmetry forbids piezoelectricity.", "For comparison, the crystal was relaxed again and calculated wholly in PBEsol, with a U of 3.9 eV on Mn. Its volume there is 2.0% smaller. Its gap on the k-mesh is then 1.73 eV. That gives a mean electronic permittivity of 3.87 and a static one of 16.5, with the lowest vibration at 16i cm⁻¹. That relaxation, and any run in PBEsol with phonons or Berry phases, count in this record's times, but not in its values.", "The remaining notes are on the crystal's structure and ground state.", "The magnetic order is undecided, since the lowest states are too close to rank with confidence.", "The gap depends on the order: in r²SCAN+U and on the same k-points, another state, with opposed spins and no net moment, has a gap that is 0.11 eV wider."]}, "run_times": {"this_property": ["r²SCAN+U finite-difference Γ-point phonons with their ground state (28 atoms, 36 k-points, spin-polarised): 7.1 min on 16 vCPUs (AMD EPYC).", "r²SCAN+U single point with Berry-phase polarisation, 27 runs (28 atoms, 60 k-points, spin-polarised): 18 to 64 s each on 16 vCPUs (AMD EPYC), summing to 18 min.", "HSE06 single point (28 atoms, 12 k-points, spin-polarised): 5.0 min on 16 vCPUs (AMD EPYC).", "HSE06 DFPT permittivity and Born charges with their ground state (28 atoms, 12 k-points, further k-points of its own for the field's response, spin-polarised): 5.9 min on 32 vCPUs (AMD EPYC).", "PBEsol+U single point, 2 runs (28 atoms, 24 k-points, spin-polarised): 28 to 31 s each on 4 vCPUs (AMD EPYC).", "PBEsol+U single point (28 atoms, 90 k-points, spin-polarised): 18 s on 16 vCPUs (AMD EPYC).", "PBEsol+U search for the lowest filling of the orbitals (28 atoms, 8 k-points, spin-polarised, light settings): 81 s on 4 vCPUs (AMD EPYC).", "PBEsol+U relaxation (28 atoms, 24 k-points, spin-polarised, 6 steps): 19 s on 16 vCPUs (AMD EPYC).", "PBEsol+U single point with band energies, 3 runs (28 atoms, 90 k-points, spin-polarised): from 17 s (bands at 7 k-points) to 39 s (bands at 58 k-points) on 16 vCPUs (AMD EPYC), summing to 81 s.", "PBEsol+U DFPT Γ-point phonons, permittivity and Born charges with their ground state (28 atoms, 36 k-points, further k-points of its own for the field's response, spin-polarised): 2.9 min on 16 vCPUs (AMD EPYC).", "Together these used 13 vCPU-hours."]}}